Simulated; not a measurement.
{"material": "amorphous GaTaO₄ on GaN", "family": "amorphous insulators on GaN and silicon carbide", "design": {"channel": "GaN", "host": "Ta", "guest": "Ga", "share": 0.5, "nitrogen": 0}, "what": "band alignment of amorphous GaTaO₄ on GaN(0001)", "method": "The line-up is the mean of 10 stacks in r²SCAN, and the insulator's edges are the median of 6 vibrating cells in dielectric-dependent PBE0. All were quenched with the learned potential PET-MAD. The channel's edges are HSE06's, with spin–orbit coupling. The code is our DFT code, but for the channel's lattice and spin–orbit shift and the permittivity, which are VASP's. The interfaces are abrupt, with no interlayer. A stack has a gap if r²SCAN gives it over 0.3 eV at its one k-point. The others are averaged in, and the barriers are unsound if they are the majority. The optical permittivity is from r²SCAN in VASP.", "check_against_measurements": {"summary": "Barriers for holes were compared with 18 photoemission values from three groups, mostly of simple oxides on GaN. A change of insulator within one group's values was 0.63 eV off, against 1.03 eV for predicting no change, but among the metal oxides alone it was hardly better than predicting no change. Barriers for electrons failed the same check (1.6 eV off, no better than no change), and oxynitrides, the interface's own dipole and the other properties are unchecked.", "properties": {"barrier for holes": {"bar": "missed, with an error in a change of 0.63 eV, where 0.5 was allowed and predicting no change gives 1.03", "least_change_taken_as_resolved": "0.65 eV"}}, "failed": {"barrier for electrons": "an error in a change of 1.63 eV, against a bar of 0.50 and 1.60 for predicting no change"}}, "known_limit": "Against 12 measured cases on GaN and SiC, ten of this method's conduction edges were within about 0.8 eV, as often high as low. MgO's was about 3 eV too low, and that of an oxide of Al and Ti 1.5 eV too high. So a change in the barrier for electrons between insulators was no better than predicting none.", "caveats": ["By our own rule, a cell is partly crystallised if its cations' strongest Bragg peak is over half a perfect crystal's. Glassy ones have 0.15 to 0.4 of it, and some lie between.", "The hybrid's gaps of these glasses can miss those of real films by about 2 eV either way. Silica's is 9.9 eV against a measured 8.9 (Afanas'ev and Stesmans, 2000), and MgO's barriers on GaN are 2.3 eV for holes and 0.1 for electrons, against a measured 1.2 and 2.8 (Supardan and colleagues, 2019)."], "against_photoemission": "This very pair wasn't compared. In the check's Ga₂O₃ on GaN, the insulator's conduction edge over the channel's valence edge is 0.38 eV below one group's measured value, and the barrier for holes is within 0.1 eV of one group's measured value. In the check's Ta₂O₅ on GaN, the insulator's conduction edge over the channel's valence edge is 0.78 eV above one group's measured value, and the barrier for holes is 0.44 eV above one group's measured value. This design may miss by another amount.", "percent_of_stacks_with_a_gap": 100.0, "channel_gap_ev": 3.154, "values": {"electron_barrier_ev": 1.713, "hole_barrier_ev": 1.234, "insulator_gap_ev": 6.101, "density_g_cm3": 5.923, "optical_permittivity": 3.495}, "standard_errors_of_sampling": {"electron_barrier_ev": 0.095, "hole_barrier_ev": 0.104, "insulator_gap_ev": 0.116, "density_g_cm3": 0.062, "optical_permittivity": 0.047}, "partly_crystallised_but_counted_with_the_rest": {"stacks": "0 of 10", "cells_of_the_glass": "0 of 6"}, "definitions": "The barrier for holes is the channel's valence edge less the insulator's, and that for electrons is the insulator's conduction edge less the channel's. By our own rule, the glass's valence edge passes over one filled level for every 20 anions, which in oxides usually puts it 0.2 to 0.7 eV under the highest, and with nitrogen can put it further. Its conduction edge passes over up to as many empty levels that are spread over fewer than ten atoms.", "run_times": ["r²SCAN and HSE06 on the channel's crystal in our DFT code (4 atoms): 11 s on 16 vCPUs (Intel Xeon).", "melt, quench and vibrations of the glass with PET-MAD, 6 runs (108 atoms): 844 to 2,031 s each on 4 vCPUs (AMD EPYC, Intel Xeon).", "r²SCAN relaxation of the glass in our DFT code, 6 runs (108 atoms): 240 to 804 s each on 16 vCPUs (Intel Xeon).", "levels of the glass in our DFT code, once with HSE06 and twice with dielectric-dependent PBE0, 6 runs (108 atoms): 446 to 953 s each on 16 vCPUs (Intel Xeon).", "melt and quench of the insulator on the channel with PET-MAD, 10 runs (291 atoms): 740 to 1,385 s each on 16 vCPUs (AMD EPYC, Intel Xeon).", "r²SCAN relaxation of the stack in our DFT code, 10 runs (381 atoms): 376 to 1,028 s each on 16 vCPUs (AMD EPYC, Intel Xeon)."]}